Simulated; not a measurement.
{"formula": "Ca2AgGa3", "space_group": "Fmmm", "property": "relaxed structure and formation energy", "method": {"name": "r²SCAN", "program": "dft", "known_error": "On alloys and other crystals with few anions or none in our tests, it missed measured formation enthalpies by 0.05 eV per atom and volumes by 1.5% on average. Its competing phases and elements may have used any of our builds. Put on one zero, their energies agreed within 0.13 meV per atom in nine of ten, but about one magnetic run in fifty ended in another state."}, "notes": ["A learned potential took the relaxation's first steps, and DFT finished it. No distortion of lower symmetry was looked for, except any that an order of spins or orbitals brings, so the crystal may be unstable against one.", "The hull is built from a list of measured and predicted phases of these elements, in the same method. Most of those were relaxed by a learned potential and then loosely by DFT, which in a few left the potential's cell as it was.", "In our tests the cohesive energies of 22 transition metals missed by 0.4 eV per atom on average, and a compound carries its elements' errors in proportion.", "The states at the Fermi level are averaged over about 0.1 eV.", "A label such as Ca1 counts that element's sites, in the structure's order.", "The formation energy is relative to fcc Ca, fcc Ag and α-Ga."], "caution": "Some of these results are doubtful; see the notes after them.", "values": {"formation_energy_eV_per_atom": -0.503, "energy_above_hull_meV_per_atom": 29, "cohesive_energy_eV_per_atom": 3.1, "band_gap_eV": 0.0, "states_at_fermi_level_per_eV_per_atom": 0.41, "unenhanced_sommerfeld_coefficient_mJ_per_K2_per_mol_of_atoms": 0.98, "density_g_per_cm3": 5.03, "volume_Å3_per_atom": 21.87, "magnetic_order": "none", "dimensions_of_bonding": 3, "is_polar": false, "nearest_neighbours_Å": {"Ga–Ga": 2.56, "Ag–Ga": 2.64, "Ca–Ag": 3.19}, "neighbours": {"Ca1": "4 Ag at 3.19 Å, 8 Ga (4 at 3.21 and 4 at 3.22 Å) and 2 Ca at 3.71 Å", "Ca2": "2 Ag at 3.19 Å, 10 Ga (4 at 3.19 and 6 at 3.20 Å) and 2 Ca at 3.62 and 3.80 Å", "Ag": "3 Ga (1 at 2.64 and 2 at 2.65 Å) and 6 Ca at 3.19 Å", "Ga1": "2 Ga at 2.56 Å, 1 Ag at 2.64 Å and 6 Ca (2 at 3.20 and 4 at 3.22 Å)", "Ga2": "2 Ga at 2.56 and 2.58 Å, 1 Ag at 2.65 Å and 6 Ca (2 at 3.19, 2 at 3.20 and 2 at 3.21 Å)"}, "lowest_mixture_of_other_formulas": [{"formula": "CaGa2", "space_group": "P6_3/mmc", "share_of_atoms": 0.5, "formation_energy_eV_per_atom": -0.601, "structure_is_from": "the Materials Project"}, {"formula": "CaAgGa", "space_group": "Imm2", "share_of_atoms": 0.5, "formation_energy_eV_per_atom": -0.464, "structure_is_by_analogy": true}], "energy_above_that_mixture_meV_per_atom": 29}, "structure": {"cell": {"a": 7.422, "b": 9.029, "c": 15.663}, "sites": [["Ca", "8f", 0.25, 0.25, 0.25], ["Ca", "8g", 0.2438, 0, 0], ["Ag", "8i", 0, 0, 0.1676], ["Ga", "8i", 0, 0, 0.336], ["Ga", "16m", 0, 0.2462, 0.4175]], "relaxed_in": "r²SCAN", "before_relaxation": {"source": "a calculated one from the Alexandria database", "space_group": "Fmmm", "cell": {"a": 7.359, "b": 9.144, "c": 15.886}, "sites": [["Ca", "8f", 0.25, 0.25, 0.25], ["Ca", "8g", 0.2457, 0, 0], ["Ag", "8i", 0, 0, 0.1673], ["Ga", "8i", 0, 0, 0.3355], ["Ga", "16m", 0, 0.2473, 0.4173]]}}, "notes_on_the_results": {"notes": ["Another structure of this formula, one from Alexandria in space group Cm, lies 19 meV per atom below the crystal. That structure has a formation energy of −0.522 eV per atom and 21.5 Å³ per atom, and is listed with 6 atoms in its primitive cell. On its own mesh of k-points, that structure's gap is zero in r²SCAN.", "No moments survive from a start with parallel spins."]}, "run_times": {"relaxation_and_ground_state": ["The learned potential PET-MAD, first guess at the structure, which DFT may not use (12 atoms): 29 s on 4 vCPUs (AMD EPYC).", "r²SCAN single point, 3 runs (12 atoms): from 15 s (128 k-points, light settings) to 22 s (128 k-points, spin-polarised, light settings) on 4 vCPUs (Intel Xeon), summing to 57 s.", "r²SCAN single point (12 atoms, 400 k-points): 27 s on 16 vCPUs (AMD EPYC).", "r²SCAN relaxation, 2 runs (12 atoms): 8 s (189 k-points, 6 steps) and 11 s (400 k-points, 5 steps) on 16 vCPUs (AMD EPYC).", "r²SCAN single point with band energies (12 atoms, 189 k-points, bands at 160 k-points): 11 s on 16 vCPUs (AMD EPYC).", "Together these used 21 vCPU-minutes."]}}